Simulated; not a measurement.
{"film": "amorphous In–Ga–Zn oxide (In:Ga:Zn = 2:2:1)", "defect": "one added H", "method": "Plane-wave PAW DFT in VASP 6.6.1, with the potentials In_d, Ga_d_GW, Zn, O and H, at 450 eV, in a periodic amorphous cell of about 72 metal atoms, made self-consistent at the one k-point (¼, ¼, ¼). Each run begins with a rough one in PBEsol, which in a charged cell gives a BRMIX warning, as it starts from neutral atoms. Every run is a single point at a structure that r²SCAN relaxed in our DFT code, in a cell that a learned potential had quenched. A defect's structure is a minimum from a search about one site. It needn't be the lowest there, nor its charge the stable one. The cell has one defect for about 100 O, and a uniform background cancels any charge. Its O are matched to the perfect film's by the least movement, which also names any vacant site, and a distance from the defect is from the nearest of that site and its H. r²SCAN and LAK are meta-GGAs, and HSE06 is a screened hybrid. A quadrupole coupling, as NMR sees it, is C_Q = eQV_zz/h, where V_zz is the largest principal value in size of the electric field gradient at the nucleus, with the atoms at rest and no spin. η is that tensor's asymmetry, from 0 to 1, and near 1 the sign of C_Q means little. Q is 2.85783 for ²H, −25.58 for ¹⁷O, 772 for ¹¹⁵In, 107 for ⁷¹Ga and 122 for ⁶⁷Zn, in mb (Pyykkö, Mol. Phys. 116, 1328, 2018), the last good to 8%. The cores are frozen, so their polarisation is left out. The atoms described are any H, any hydroxyl's O, the nearest metal to any H on metal and, where electrons are trapped, the nearby metal or pair of metals whose spheres gain most s electrons in r²SCAN. Beside an H, those must also match the metals that hold the electrons in our DFT code. If that leaves no O or no metal, the most changed one is added, which is that within 4 Å whose 1s level the defect moves most, up or down. In, Ga and Zn count as bonded to O within 2.65, 2.35 and 2.5 Å, and to H within 2.45, 2.2 and 2.25, and H to O within 1.3.", "film's_making": "The film is modelled by 8 cubic, periodic and stoichiometric cells of 168 atoms, with no surface and no hydrogen of their own. A learned potential cooled each from a melt, at 10 K/ps from 1,900 to 700 K, at no pressure. r²SCAN relaxed the cells to zero pressure, though a cube keeps a shear stress of about 1 GPa, and aged them: it put a vacancy (neutral, and +2) or a proton at each O, or a hydride beside each metal atom, relaxed, undid that and relaxed again, and kept any form that was over 0.04 eV lower with no O–O or metal–metal bond. A wider search can still find lower ones. A sputtered or ALD film isn't made so, and its structure may differ.", "known_errors": "Against PySCF's r²SCAN with all electrons in 11 small molecules, the gradients at In, Ga and Zn were on average 10 to 12% too small with the usual potentials, and 2 to 4% with semicore ones, which free the next s and p shells. With either they were about 4% too small at O, and 3% too large at H. In four cells of amorphous InGaZnO₄, semicore potentials raised In's by 10%, Ga's by 9% and Zn's by 4%. No value here is corrected for that. In five defects' cells with the usual potentials, a cutoff of 600 eV or four k-points moved an element's in r²SCAN by under 1% on average. No larger cell was tried, and no second code has repeated a film.", "lab_check": "Against seven measured couplings of Zn, Ga and O in crystalline oxides and hydroxides, r²SCAN's median miss was 20%, which misses our bar of 15%, LAK's 20% and HSE06's 18%. r²SCAN's were 20 to 26% too small at three Ga, 43% at the one Zn, and up to 17% too large at three O. With semicore potentials, which we tried afterwards, its median miss was 18%. We found none at In or H, or in a film.", "series": "Quadrupole couplings: added H atoms in amorphous In–Ga–Zn oxide (In:Ga:Zn = 2:2:1)", "cell": {"name": "cell 2, site 127", "atoms_with_no_defect": "In28 Ga28 Zn14 O98", "side_Å": 12.9, "film's_density_g/cm³": 5.88}, "charge": "−1", "hydrogen_is": "a hydroxyl", "atoms_within_4_Å_of_the_defect_or_described_below,_by_their_numbers_in_this_cell,_xyz_in_Å": "H 168: 0.00 0.00 0.00; O 150: -0.76 0.59 -0.12; O 94: 1.60 0.87 1.07; O 88: 0.32 -2.31 -0.22; Zn 61: -0.30 1.39 -2.01; Ga 36: 0.12 1.99 1.49; O 136: 0.94 -0.11 -2.41; In 11: -2.47 -0.38 0.92; O 123: -1.02 -1.40 2.06; Ga 30: 0.60 -2.23 1.58; Ga 48: 0.77 -1.85 -1.97; Ga 40: 2.65 1.34 -0.35; O 159: 1.56 2.53 -1.30; O 115: 0.05 1.26 3.23; O 127: -1.93 0.57 -2.89; O 85: 1.95 -1.50 2.53; Ga 32: -1.29 -3.23 -0.67; O 149: -2.76 -2.27 -0.16; O 86: -0.91 -2.53 -2.38; O 79: -3.61 0.83 -0.33; O 90: 3.60 0.21 -1.44; In 22: 2.14 0.50 3.20; In 24: -1.94 3.42 0.49", "about_this_form": ["Its H is bonded as at charge +1, and metals nearby trap the two further electrons. Except in Ga-rich films with no In, such forms nearly always lie over their site's form at +1 in HSE06, even with the Fermi level at the conduction edge."], "nuclei": [{"nucleus": "²H of atom 168", "is": "a hydroxyl's H", "neighbours_(and_how_many_O_each_metal_has)": "nearest O at 0.970 and 2.11 Å; its O has Zn at 2.10 Å (5 O), In at 2.23 Å (5 O), Ga at 2.30 Å (4 O)", "C_Q_MHz": {"r²SCAN": 0.285, "LAK": 0.285, "HSE06": 0.287}, "η": {"r²SCAN": 0.06, "LAK": 0.06, "HSE06": 0.06}}, {"nucleus": "¹⁷O of atom 150", "is": "a hydroxyl's O", "neighbours_(and_how_many_O_each_metal_has)": "Zn at 2.10 Å (5 O), In at 2.23 Å (5 O), Ga at 2.30 Å (4 O); H at 0.970 Å", "from_the_defect_Å": 0.97, "in_the_perfect_film": "Ga at 1.88 Å (4 O), In at 2.13 Å (5 O), Zn at 2.23 Å (5 O), In at 2.36 Å (5 O)", "moved_from_there_Å": 0.95, "in_the_perfect_film_in_r²SCAN": {"C_Q_MHz": -2.53, "η": 0.87}, "C_Q_MHz": {"r²SCAN": -5.27, "LAK": -5.63, "HSE06": -5.31}, "η": {"r²SCAN": 0.73, "LAK": 0.66, "HSE06": 0.78}}, {"nucleus": "¹¹⁵In of atom 24", "is": "a metal with a share of the trapped electrons", "neighbours": "O at 2.15, 2.17 and 2.36 Å; nearest metal Ga at 2.69 Å", "from_the_defect_Å": 3.96, "in_the_perfect_film": "O at 2.05, 2.13, 2.14, 2.16 and 2.37 Å; nearest metal Ga at 3.04 Å", "moved_from_there_Å": 1.02, "s_electrons_gained_in_r²SCAN": 0.21, "in_the_perfect_film_in_r²SCAN": {"C_Q_MHz": 281, "η": 0.82}, "C_Q_MHz": {"r²SCAN": 366, "LAK": 370, "HSE06": 384}, "η": {"r²SCAN": 0.9, "LAK": 0.94, "HSE06": 0.92}}], "other_atoms_within_4_Å": {"columns": "the atom (and its neighbours), its distance from the defect in Å, C_Q in MHz in the perfect film in r²SCAN, the same here in r²SCAN, LAK and HSE06, and η here in r²SCAN", "rows": ["O 94 (InGa2) 2.11 3.66 4.25 4.01 4.45 0.83", "O 88 (Ga3) 2.34 5.85 5.81 5.53 5.97 0.40", "Zn 61 (5 O) 2.46 10.8 15.6 15.9 15.4 0.33", "Ga 36 (4 O) 2.49 8.9 -12.5 -13.8 -12.7 0.42", "O 136 (Ga2Zn) 2.58 5.63 5.49 5.20 5.63 0.34", "In 11 (5 O) 2.66 327 264 264 277 0.66", "O 123 (In2Ga) 2.69 6.02 5.66 5.22 5.93 0.21", "Ga 30 (4 O) 2.80 -24.6 -18.6 -18.6 -19.4 0.36", "Ga 48 (4 O) 2.82 19.9 20.6 20.5 21.5 0.35", "Ga 40 (4 O) 2.99 -13.8 -13.0 -12.9 -13.5 0.37", "O 159 (InGaZn2) 3.24 -1.93 -1.95 -1.88 -2.04 0.88", "O 115 (InGa3, was InGa2) 3.47 -2.38 -2.24 -2.12 -2.24 0.67", "O 127 (Ga2Zn) 3.52 5.01 4.74 4.43 4.90 0.43", "O 85 (In2Ga) 3.53 -3.72 -3.46 -3.29 -3.55 0.76", "Ga 32 (4 O) 3.54 21.0 22.6 22.7 23.6 0.63", "O 149 (InGa2) 3.58 5.15 4.74 4.39 4.95 0.37", "O 86 (Ga3) 3.59 5.19 5.08 4.75 5.27 0.07", "O 79 (InGaZn, was In2GaZn) 3.72 2.72 5.22 4.88 5.41 0.24", "O 90 (Ga2Zn) 3.88 5.22 5.43 5.10 5.60 0.47", "In 22 (6 O) 3.89 184 151 149 158 0.69"]}, "run_times": ["r²SCAN ground state, with core levels and field gradients, in VASP, 2 runs (168 to 169 atoms): 483 to 610 s each on 16 vCPUs (AMD EPYC, Intel Xeon).", "LAK ground state, with core levels and field gradients, in VASP (169 atoms): 576 s on 16 vCPUs (AMD EPYC).", "HSE06 ground state, with core levels and field gradients, in VASP (169 atoms): 3,995 s on 16 vCPUs (AMD EPYC)."]}